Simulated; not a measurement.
{"defect": "N in place of O", "place": "4.9 Å from the electrode's outer plane at interface 1, in the amorphous Al₂O₃", "stack": "amorphous Al₂O₃ between Mo(110) electrodes", "series": ["N in place of O, in a stack of amorphous Al₂O₃ between Mo(110) electrodes, by its depth"], "model": "The clean cell has 245 atoms and an area of 112 Å², with sides of 10.3 and 10.9 Å. It repeats the electrode and the oxide with no vacuum, so it's a shorted capacitor with two interfaces, whose outer planes of metal are 18.4 Å apart. The electrode is 5 atomic planes of bcc Mo(110). It has r²SCAN's lattice. The oxide has its exact formula, with no further oxygen for the electrode. So thin a glass lies partly in layers along the electrodes. The learned potential PET-MAD melted the oxide and cooled it over 19 ps to its bulk's density, with springs that kept the electrode whole and the layers from mixing. r²SCAN took the lowest of 3 such stacks, moved oxygen between its faces and its middle to let out a frozen charge, tried 56 local disturbances on it (none of the last round lowered it by over 0.06 eV), and relaxed its atoms and period. It is one model, and a real interface has many structures. A barrier comes from a straight line through the oxide's inner potentials, extended towards the metal, though in a glass they can bend. ", "method": "Plane-wave PAW DFT, with waves that fade out about a cutoff of 510 eV and end at 561, a shifted 2×2×1 k-mesh and 0.2 eV of Gaussian smearing, extrapolated to none. The meta-GGA r²SCAN and the screened hybrid HSE06 each relaxed all the atoms, and the meta-GGA LAK is a single point on r²SCAN's structures. Each functional's last run had a search for lower electronic states, and a free spin unless a note says otherwise. A hybrid gives the oxide the widest gap of these, and is the least suited to the metal. The learned potential PET-MAD relaxed 16 starts at this site. r²SCAN relaxed 3 of the resulting forms, and then the lowest with its ions moved as for a higher and a lower charge. HSE06 began from r²SCAN's lowest, from any near rival of another charge, and with those moves if a level lay near the Fermi level. Before r²SCAN's lowest form was chosen, another learned potential relaxed 64 distortions of the best so far, and r²SCAN relaxed 3 of the new forms that it gave. The lattice is the clean stack's. Every formation energy includes r²SCAN's step to a 4×4×1 mesh, which is +0.00 eV. The oxide's band edges are its bulk's in the same functional, lined up by the potential at its inner atoms. A glass's lie in the tails of its bands. The cell is neutral, so any charge on the defect comes from the electrodes, whose Fermi level sets it. Every value is for this cell's 8.9 × 10¹³ defects per cm², with no correction to a lone defect. Inside the oxide that density favours smaller charges, lowers a positive defect's levels and raises a negative one's. No value has vibrations or temperature.", "known_errors": "Against 10 measured barriers for electrons, in stacks with stoichiometric interfaces, HSE06 was 1.34 eV off on average (42% of their size), mostly too low. That failed our check, as it did no better between like cases than predicting no change. Against 8 measured barriers for electrons, in stacks with oxidised interfaces, HSE06 was 0.80 eV off on average (25% of their size), mostly too low. That failed our check, as it did no better between like cases than predicting no change. A defect's shift of the barrier had the measured sign in 9 of 9 cases in HSE06, as a median over sites, though 7 of those medians were under 0.1 eV. No formation energy or size of a shift was checked. Where this model's barriers differ from a real gate's, a defect inside the oxide can take another charge there, and its energy differs by about its charge times that. In r²SCAN, doubling the cell's area (at one k-point) lowered the formation energies of charged defects inside the oxide by 0.07 to 0.21 eV in HfO₂ (four cases, averaging 3.5% of their mean size) and by 0.4 to 0.5 eV in SiO₂ (three, 23%). It moved two in amorphous Al₂O₃ by −0.1 and +0.7 eV, the second of which had rebuilt the small cell's glass, and two at an interface by up to 0.06 eV. A harder search, from other random starts, agreed within 0.02 eV in 22 of 23 sampled cases, and lowered one O vacancy in a glass by 1.4 eV (23%). Both used only PET-MAD. Further starts from another learned potential lowered 5 of 50 cases by over 0.1 eV, by a median of 0.4 eV (19%) and up to 4.8, and the method says whether this case had those. No search annealed, so a lower form can still be missed, above all in a glass.", "notes": ["In HSE06 and r²SCAN the bonding also changed over 5 Å from the defect (Mo80–Al136), which is particular to this model, and the bands' shifts include that dipole.", "In LAK the program warned that some Bader basins are unstable, as they can be in a metal, so those atoms' charges are less sure."], "conventions": "A formation energy exchanges atoms with N₂ molecules and O₂ molecules. Edges and peaks count from the Fermi level, and the near atoms' places from the defect, with z rising through the oxide from interface 1 to 2. The barrier runs from the Fermi level to the oxide's conduction edge, and HSE06's is for its own relaxed stack. The bands' shift fades towards a far electrode because the two are shorted. A peak is one in the density of Kohn–Sham states on the oxide's atoms near the defect, between −5 and +2.8 eV, and isn't a charge transition level. An orbital of both spins that lay wholly on those atoms would count as two states. The defect's charge state counts from the clean site, and is inferred from the count of electrons, the spin and the electrode's gain of Bader electrons, where those agree. Other charge states are given if they were found within 0.7 eV in r²SCAN, or 0.35 in HSE06. The electrode's gain is a tenth to four fifths of the charge, since the oxide's polarisation offsets part of it, and its outer layer can take part.", "the_site_in_the_clean_stack_in_r²SCAN": [{"atom": "O217", "bonds_angstrom": ["Al 1.76", "Al 1.81", "Al 1.82"], "bader_charge": -1.73}], "formation_energy_eV": {"HSE06": 3.92, "LAK": 3.86, "r²SCAN": 3.81}, "inferred_charge_state": {"HSE06": "not clear", "LAK": "not clear", "r²SCAN": "not clear"}, "electron_barrier_of_the_clean_interface_eV": {"HSE06": 1.84, "LAK": 1.63, "r²SCAN": 1.53}, "agreement_of_the_functionals": {"formation_energy": "the same sign in all, with a spread of 0.11 eV, or 3% of its mean size"}, "relaxed_structure": {"HSE06": {"bonds_angstrom": {"N246": {"Al128": 1.76, "Al141": 1.79, "Al125": 1.82}}, "new_bonds_between_host_atoms_angstrom": {"Al116–O178": 1.92, "O126–Al136": 1.99}, "broken_bonds_angstrom": {"Mo80–Al136": 3.45, "Al81–O178": 2.82, "O126–Al228": 2.57}, "largest_move_of_a_host_atom_angstrom": {"within 5 Å": 0.69, "beyond": 0.38}, "near_atoms_angstrom": {"N246": [0.0, 0.0, 0.0], "Al128": [-1.22, -0.4, 1.21], "Al141": [1.79, -0.13, -0.04], "Al125": [-0.58, 0.2, -1.71], "O103": [0.33, 1.87, -1.92], "O191": [-1.76, -1.29, -1.65], "O204": [2.05, -1.71, -0.92], "O93": [-1.11, 0.86, 2.51], "O212": [2.39, -0.56, 1.56], "O147": [0.81, -0.4, -2.8], "O178": [-0.98, -2.09, 1.88], "Al200": [0.57, 1.44, 2.74], "O94": [1.53, 2.26, 1.58], "O126": [2.85, 0.71, -1.28], "O211": [-3.04, -0.38, 1.09], "Al140": [1.41, -3.03, 0.02], "Al199": [1.77, 1.23, -2.69]}}, "r²SCAN": {"bonds_angstrom": {"N246": {"Al128": 1.76, "Al141": 1.79, "Al125": 1.82}}, "new_bonds_between_host_atoms_angstrom": {"Al116–O178": 1.92, "O126–Al136": 1.99}, "broken_bonds_angstrom": {"Mo80–Al136": 3.45, "Al81–O178": 2.82, "O126–Al228": 2.56}, "largest_move_of_a_host_atom_angstrom": {"within 5 Å": 0.68, "beyond": 0.36}}}, "other_minima_without_the_electronic_search": {"HSE06": [{"eV_higher": 0.1, "bonded_to": "three Al"}], "r²SCAN": [{"eV_higher": 0.12, "bonded_to": "three Al"}, {"eV_higher": 0.16, "bonded_to": "three Al"}, {"eV_higher": 0.48, "bonded_to": "three Al"}]}, "electrons": {"HSE06": {"oxide_edges_nearest_the_defect_in_the_clean_stack_eV": {"valence": -3.62, "conduction": 1.82}, "those_edges_as_the_layer_of_defects_shifts_them_eV": {"valence": -3.43, "conduction": 2.01}, "peaks_that_it_adds_in_that_gap": [{"eV": -1.84, "state": "filled", "states_on_the_near_atoms": 1.8, "mostly_on": ["N246"]}], "bader_electrons_gained_by_the_electrode": -0.09, "bader_charges": {"N246": -2.39, "Al128": 2.54, "Al141": 2.54, "Al125": 2.56}, "their_changes_from_the_clean_stack": {"Al128": -0.03, "Al141": -0.03, "Al125": -0.02}, "spin_on_the_near_atoms_muB": 0.0, "shift_of_the_oxide's_bands_eV_by_distance_from_that_interface": {"4 Å": 0.15, "8 Å": 0.13, "10 Å": 0.11, "12 Å": 0.06, "15 Å": 0.04}}, "LAK": {"oxide_edges_nearest_the_defect_in_the_clean_stack_eV": {"valence": -2.89, "conduction": 1.59}, "those_edges_as_the_layer_of_defects_shifts_them_eV": {"valence": -2.67, "conduction": 1.82}, "peaks_that_it_adds_in_that_gap": [{"eV": -1.27, "state": "filled", "states_on_the_near_atoms": 1.8, "mostly_on": ["N246"]}], "bader_electrons_gained_by_the_electrode": 0.06, "bader_charges": {"N246": -2.42, "Al128": 2.57, "Al141": 2.57, "Al125": 2.58}, "their_changes_from_the_clean_stack": {"Al128": -0.02, "Al141": -0.02, "Al125": -0.02}, "spin_on_the_near_atoms_muB": 0.0, "shift_of_the_oxide's_bands_eV_by_distance_from_that_interface": {"4 Å": 0.17, "8 Å": 0.16, "10 Å": 0.11, "12 Å": 0.07, "15 Å": 0.05}}, "r²SCAN": {"oxide_edges_nearest_the_defect_in_the_clean_stack_eV": {"valence": -2.87, "conduction": 1.5}, "those_edges_as_the_layer_of_defects_shifts_them_eV": {"valence": -2.64, "conduction": 1.73}, "peaks_that_it_adds_in_that_gap": [{"eV": -1.29, "state": "filled", "states_on_the_near_atoms": 1.8, "mostly_on": ["N246"]}], "bader_electrons_gained_by_the_electrode": -0.06, "bader_charges": {"N246": -2.4, "Al128": 2.56, "Al141": 2.56, "Al125": 2.57}, "their_changes_from_the_clean_stack": {"Al128": -0.03, "Al141": -0.03, "Al125": -0.02}, "spin_on_the_near_atoms_muB": 0.0, "shift_of_the_oxide's_bands_eV_by_distance_from_that_interface": {"4 Å": 0.16, "8 Å": 0.17, "10 Å": 0.12, "12 Å": 0.08, "15 Å": 0.05}}}, "run_times": ["search of the defect's forms with the learned potential PET-MAD (245 atoms): 359 s on 16 vCPUs (AMD EPYC).", "relaxation with r²SCAN, 10 runs (245 atoms): 64 to 1,805 s each on 16 vCPUs (AMD EPYC, Intel Xeon, Intel Xeon 6975P-C).", "single point with r²SCAN, 5 runs (245 atoms): 301 to 1,131 s each on 16 vCPUs (AMD EPYC, AMD EPYC 9R45, Intel Xeon).", "relaxations with a learned potential, and not DFT (245 atoms): 12 s on one shared H100.", "single point with HSE06, 2 runs (245 atoms): 130 to 140 s each on one H200.", "relaxation with HSE06 (245 atoms): 34 s on one H200.", "relaxation with HSE06, 3 runs (245 atoms): 973 to 2,244 s each on 32 vCPUs (AMD EPYC, AMD EPYC 9755).", "single point with HSE06, 2 runs (245 atoms): 170 to 171 s each on one H100.", "relaxation with HSE06 (245 atoms): 26 s on one H100.", "single point with LAK, 3 runs (245 atoms): 856 to 3,182 s each on 16 vCPUs (AMD EPYC, AMD EPYC 9755, Intel Xeon)."]}